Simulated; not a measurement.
{"material": "amorphous TiO₂", "defect": "Ga in place of Ti", "method": "These results are calculated by density functional theory, in the hybrid HSE06 unless a key names another functional. The film is modelled by 6 periodic cells, with no surface, which were chosen from 8 for a low energy and a wide gap. First the learned potential PET-MAD-S 1.6 quenched them from the melt at about 50 K/ps, with springs to keep hot anions from pairing. r²SCAN then aged each by keeping whichever of over 100 local disturbances lowered it, and r²SCAN+rVV10 relaxed it to zero stress. Plain r²SCAN then relaxed its atoms once more. Each site is a random Ti atom of a cell. The film only relaxes about the defect, and isn't melted or annealed with it, so an impurity that was there during growth may be bonded otherwise. Our plane-wave PAW DFT code relaxed each charge at fixed volume and spin, first in r²SCAN (500 eV) from distorted starts and from the neighbouring charges' structures, and then in HSE06 (450 eV) from the best of those, at Γ. Spin–orbit coupling and zero-point motion are left out. Charged cells have Kumagai and Oba's correction, and vertical levels that of Gake et al., both in our own code, with the film's dielectric constants from perturbation theory in r²SCAN, at Γ in one to three of its cells.", "known_error": "In our tests, mostly on vacancies, H and main-group guests in oxides and nitrides, a site's thermodynamic level in HSE06 moved by 0.05 eV in VASP at the same structures (root mean square), by 0.2 in a cell four times as large, and by 0.2 with 60% more starts, which moved a mean of six sites by 0.1. Most hardly moved, and a few by 1 eV or more. Those starts moved HSE06's vertical levels by 0.4 eV, and formation energies in both HSE06 and r²SCAN by 0.2, apart from two sites in Si₃N₄. Where we compared them, HSE06's gaps of such cells lay from about 1.5 eV under measured ones (SiO₂ and AlN) to about 1 over (Nb₂O₅), so whether a level near an edge is in a real film's gap isn't settled.", "check_against_measurements": "In HSE06, eleven vertical levels in amorphous oxides were 0.9 eV from measured absorption, photoemission and detrapping energies (root mean square), which misses our bar of 0.6, though an absorption also has the attraction that these leave out. The error in a change was 1.2 eV, against 2.1 for predicting none. HSE06's thermodynamic levels in two silicate glasses failed against redox potentials in melts: under 80% of pairs were in order, and changes were worse than predicting none. A melt compensates each charge and these cells don't, and the errors follow the defect's charge, by about 1 eV for each unit.", "definitions": "A level is the Fermi level at which two relaxed charges are equal in energy, whatever barrier lies between them. A vertical level keeps the atoms of its first charge, and has no attraction between electron and hole. Each method's edges are its own highest filled and lowest empty levels of the same cell with nothing added. They can be tail states, and they and the film's own traps can lie on the miscoordinated atoms that a fast quench leaves. U is the level at which a charge gains an electron less that at which it loses one. It is given only at sites where every carrier is on or beside the defect, and the spin on the Ga changes in both steps with no bond between anions made or broken, so its mean needn't be the difference of the mean levels. A carrier counts as spread if under about half of it lies in a sphere of 15 atoms' volume. So small a cell can't hold a shallow, hydrogen-like state. A state with no unpaired electron is spin-restricted. Each method has its own state of each charge, which is the lowest that it found, except that one with a spread carrier has to be 0.7 eV lower to count, and one with a carrier trapped elsewhere 0.5 eV. Charges that weren't tried can be lower, as the film itself can trap further carriers. A bond is any contact within 0.45 Å of the covalent radii's sum that no third atom bridges at over 80°. Formation energies have the Fermi level at the method's own valence edge, and exchange atoms with α-Ga and ω-Ti. They leave out what the glass itself gained, where undoing the defect shows a gain. If the Ga held all the change, its formal valence would be the charge plus 4. An atom's spin or share is that in its Voronoi cell.", "charges_tried": ["0", "−1", "−2", "−3"], "site": "3 of 6", "place_angstrom": [9.79, -0.08, 1.13], "bonds_of_the_Ti_that_was_there_in_r2scan": "O at 1.75, O at 1.88, O at 1.93, O at 2.14, O at 2.20, O at 2.22 Å", "the_host_cells_atoms_by_number_of_bonds_in_r2scan": {"O": {"2": 15, "3": 51, "4": 6}, "Ti": {"5": 11, "6": 23, "7": 2}}, "structure_before_relaxing_made_from_the_r2scan_host": {"lattice_angstrom": [[10.487, 0.106, 0.014], [0.114, 10.981, 0.241], [0.017, 0.239, 10.713]], "positions_angstrom": {"O1": [6.76, 10.45, 10.22], "O2": [5.53, 4.83, 2.28], "O3": [4.77, 5.55, 10.15], "O4": [4.25, 8.07, 8.54], "O5": [6.57, 1.28, 1.33], "O6": [2.35, 3.66, 6.35], "O7": [2.44, 10.53, 4.53], "O8": [7.01, 5.62, 9.1], "O9": [0.89, 9.74, 0.11], "O10": [2.96, 9.18, 2.09], "O11": [5.14, 6.14, 7.32], "O12": [2.54, 11.28, 7.85], "O13": [1.26, 11.02, 2.43], "O14": [10.51, 5.24, 1.99], "O15": [5.25, 8.4, 5.93], "O16": [8.03, 5.24, 6.68], "O17": [10.33, 3.77, 10.89], "O18": [1.51, 1.32, -0.18], "O19": [10.34, 4.93, 7.31], "O20": [3.52, 6.74, 1.22], "O21": [10.3, 7.32, 6.8], "O22": [0.78, 2.41, 7.95], "O23": [7.03, 9.34, 4.1], "O24": [3.74, 6.77, 4.85], "O25": [6.07, 3.58, 7.82], "O26": [4.7, 3.18, 0.64], "O27": [0.74, 2.7, 3.22], "O28": [9.84, 6.08, 9.46], "O29": [2.83, 9.12, 6.83], "O30": [0.33, 7.08, 0.6], "O31": [8.21, 10.33, 1.95], "O32": [8.21, 3.77, 2.57], "O33": [4.35, 1.87, 6.59], "O34": [9.52, 1.55, 1.7], "O35": [2.28, 6.34, 6.64], "O36": [9.49, 0.78, 10.05], "O37": [1.32, 7.17, 3.48], "O38": [3.7, 0.89, 0.93], "O39": [1.83, 5.41, 9.43], "O40": [3.73, 10.24, 10.18], "O41": [3.15, 4.97, 3.31], "O42": [10.23, 10.97, 6.58], "O43": [1.46, 1.49, 5.5], "O44": [0.58, 9.13, 5.17], "O45": [6.75, 1.93, 5.93], "O46": [3.51, 2.12, 3.72], "O47": [2.32, 4.02, 0.86], "O48": [6.95, 8.31, 8.52], "O49": [8.75, 9.08, 10.48], "O50": [0.47, 4.95, 4.96], "O51": [6.54, 6.06, 4.81], "O52": [5.69, 9.83, 1.75], "O53": [7.14, 3.56, 0.11], "O54": [5.52, 7.39, 3.0], "O55": [8.14, 7.61, 2.1], "O56": [1.34, 7.93, 8.83], "O57": [5.59, 1.83, 9.49], "O58": [9.43, 2.62, 5.8], "O59": [5.1, 4.12, 5.14], "O60": [5.49, 11.17, 4.68], "O61": [5.88, 7.73, 0.26], "O62": [5.42, 10.62, 7.65], "O63": [3.34, 3.02, 9.01], "O64": [6.24, 2.22, 3.41], "O65": [7.73, 0.83, 7.91], "O66": [9.6, 9.26, 8.29], "O67": [8.37, 7.79, 5.57], "O68": [8.86, 3.25, 8.81], "O69": [8.22, 0.63, 4.18], "O70": [10.38, 9.05, 2.5], "O71": [9.11, 6.4, 3.88], "O72": [7.87, 10.01, 6.6], "Ti73": [10.1, 7.09, 2.41], "Ti74": [6.88, 0.27, 3.06], "Ti75": [0.61, 5.41, 10.81], "Ti76": [2.98, 2.71, 10.76], "Ti77": [8.49, 1.1, 5.98], "Ti78": [5.48, 0.38, 0.22], "Ti79": [4.95, 5.67, 3.89], "Ti80": [7.42, 7.51, 3.91], "Ti81": [9.43, 6.11, 5.74], "Ti82": [3.8, 7.49, 6.71], "Ti83": [4.58, 8.16, 1.65], "Ti84": [1.9, 1.37, 3.67], "Ti85": [1.07, 6.27, 8.04], "Ti86": [3.83, 9.94, 8.34], "Ti87": [7.85, 9.9, 8.75], "Ti88": [0.51, 3.39, 6.18], "Ti89": [2.47, 10.56, 0.81], "Ti90": [1.44, 9.22, 3.44], "Ti91": [6.04, 1.59, 7.64], "Ti92": [1.59, 10.61, 6.23], "Ti93": [5.01, 2.14, 4.78], "Ti94": [0.11, 8.61, 9.93], "Ti95": [6.15, 4.94, 6.49], "Ti96": [5.8, 7.1, 9.22], "Ti97": [2.7, 2.28, 7.46], "Ti98": [3.92, 4.97, 1.14], "Ti99": [6.17, 9.84, 5.77], "Ti100": [9.58, 9.05, 6.4], "Ti101": [9.91, 3.35, 2.09], "Ti102": [5.78, 3.96, 9.72], "Ti103": [6.61, 3.27, 1.87], "Ti104": [2.11, 5.84, 4.5], "Ti105": [8.69, 4.97, 8.52], "Ti106": [7.34, 8.94, 0.95], "Ti107": [10.29, 2.3, 9.58], "Ga108": [9.79, -0.08, 1.13]}}, "gap_in_hse06_ev": 4.27, "gap_in_r2scan_ev": 3.01, "levels": [{"charges": "0/−1", "above_valence_edge_in_hse06_ev": 1.11, "below_conduction_edge_in_hse06_ev": 3.16, "above_valence_edge_in_r2scan_ev": 0.34, "notes_on_hse06": ["Here the spin changes on the atoms beside the Ga, and hardly on the Ga itself."]}, {"charges": "−1/−2", "above_valence_edge_in_hse06_ev": 3.53, "below_conduction_edge_in_hse06_ev": 0.74, "above_valence_edge_in_r2scan_ev": 2.78, "notes_on_hse06": ["Here a carrier lies mainly on the film's atoms beyond the defect's first neighbours at charge −2, in a trap that the film has anyway or that the defect made."]}, {"charges": "−2/−3", "above_valence_edge_in_hse06_ev": 3.81, "below_conduction_edge_in_hse06_ev": 0.45, "above_valence_edge_in_r2scan_ev": 3.09, "notes_on_hse06": ["Here a carrier lies mainly on the film's atoms beyond the defect's first neighbours at charge −2 and −3, in a trap that the film has anyway or that the defect made."]}], "vertical_levels": [{"from_charge": "0", "to_charge": "−1", "above_valence_edge_in_hse06_ev": 3.01, "below_conduction_edge_in_hse06_ev": 1.26}], "states_in_hse06": [{"charge": "0", "unpaired_electrons": 1, "carriers": "on or beside the defect", "lowest_of_the_charges_tried_at_fermi_levels": "below 1.11 eV", "formation_energy_in_r2scan_ev": 6.11, "bonds_of_the_added_Ga": "O at 1.91, O at 1.92, O at 1.96, O at 2.02, O at 2.09, O at 2.14 Å", "atoms_with_most_spin": [{"atom": "O34", "spin": 0.84, "from_the_added_atom_angstrom": 1.9, "bonds": "Ga at 1.92, Ti at 1.94 Å"}, {"atom": "O27", "spin": 0.15, "from_the_added_atom_angstrom": 3.7, "bonds": "Ti at 1.81, Ti at 1.84 Å"}], "other_minima": [{"uncorrected_energy_over_this_in_hse06_ev": 0.23, "unpaired_electrons": 1}], "unpaired_electrons_tried_in_either_method": [1], "starts": {"HSE06": 4, "r²SCAN": 13}, "largest_force_ev_per_angstrom": 0.016, "relaxed_positions_of_atoms_that_moved_over_0.15_angstrom": {"O34": [9.52, 1.6, 1.95], "O36": [9.48, 0.95, 10.24], "O40": [3.57, 10.17, 10.11], "Ga108": [9.89, -0.14, 1.24]}}, {"charge": "−1", "unpaired_electrons": 0, "lowest_of_the_charges_tried_at_fermi_levels": "above 1.11 eV and below 3.53 eV", "formation_energy_in_r2scan_ev": 6.45, "correction_included_in_hse06_ev": 0.05, "bonds_of_the_added_Ga": "O at 1.87, O at 1.89, O at 1.94, O at 2.00, O at 2.05 Å", "other_minima": [{"uncorrected_energy_over_this_in_hse06_ev": 0.15, "unpaired_electrons": 0}], "unpaired_electrons_tried_in_either_method": [0], "starts": {"HSE06": 2, "r²SCAN": 10}, "largest_force_ev_per_angstrom": 0.039, "relaxed_positions_of_atoms_that_moved_over_0.15_angstrom": {"O9": [0.74, 9.79, 0.26], "O17": [10.41, 3.91, 10.74], "O20": [3.6, 6.68, 1.39], "O27": [0.66, 2.53, 2.98], "O32": [8.26, 3.55, 2.46], "O34": [9.66, 1.55, 0.92], "O36": [9.41, 0.54, 9.33], "O39": [1.9, 5.55, 9.48], "O40": [3.55, 10.16, 10.13], "O41": [3.11, 4.88, 3.55], "O48": [7.01, 8.45, 8.6], "O65": [7.61, 0.93, 7.82], "O70": [10.41, 8.98, 2.66], "Ti87": [8.07, 10.2, 8.83], "Ti88": [0.43, 3.38, 6.35], "Ti91": [5.92, 1.67, 7.57], "Ti96": [5.95, 7.24, 9.17], "Ti98": [4.01, 4.96, 0.99], "Ti101": [9.93, 3.23, 1.84], "Ti104": [2.11, 5.78, 4.67], "Ti107": [10.12, 2.06, 9.67], "Ga108": [9.93, -0.24, 1.42]}}, {"charge": "−2", "unpaired_electrons": 1, "carriers": "some trapped elsewhere in the film", "lowest_of_the_charges_tried_at_fermi_levels": "above 3.53 eV and below 3.81 eV", "formation_energy_in_r2scan_ev": 9.23, "correction_included_in_hse06_ev": 0.14, "bonds_of_the_added_Ga": "O at 1.86, O at 1.89, O at 1.94, O at 1.98, O at 2.10 Å", "atoms_with_most_spin": [{"atom": "Ti88", "spin": 0.49, "from_the_added_atom_angstrom": 6.2, "bonds": "O at 1.84, O at 1.94, O at 1.96, O at 2.00, O at 2.11, O at 2.25 Å"}, {"atom": "Ti97", "spin": 0.31, "from_the_added_atom_angstrom": 6.2, "bonds": "O at 1.87, O at 1.91, O at 1.96, O at 1.97, O at 1.97, O at 2.25 Å"}], "other_minima": [{"uncorrected_energy_over_this_in_hse06_ev": 0.1, "unpaired_electrons": 1}], "unpaired_electrons_tried_in_either_method": [1], "starts": {"HSE06": 2, "r²SCAN": 18}, "largest_force_ev_per_angstrom": 0.048, "relaxed_positions_of_atoms_that_moved_over_0.15_angstrom": {"O6": [2.36, 3.81, 6.15], "O9": [0.68, 9.77, 0.3], "O11": [5.3, 6.23, 7.3], "O13": [1.24, 10.96, 2.57], "O14": [10.64, 5.11, 2.04], "O17": [10.37, 3.91, 10.76], "O24": [3.79, 6.57, 5.05], "O27": [0.62, 2.49, 3.08], "O28": [9.91, 6.22, 9.51], "O30": [0.38, 7.07, 0.75], "O32": [8.28, 3.58, 2.47], "O34": [9.67, 1.55, 0.96], "O35": [2.32, 6.34, 6.86], "O36": [9.38, 0.57, 9.34], "O37": [1.49, 7.15, 3.61], "O39": [1.91, 5.57, 9.52], "O40": [3.47, 10.11, 10.12], "O41": [3.18, 4.82, 3.55], "O48": [7.01, 8.45, 8.59], "O54": [5.38, 7.42, 3.09], "O55": [7.84, 7.65, 2.14], "O56": [1.3, 8.05, 8.95], "O62": [5.28, 10.68, 7.6], "O63": [3.24, 2.95, 8.91], "O65": [7.58, 0.95, 7.81], "O70": [10.42, 8.92, 2.7], "Ti73": [10.48, 6.91, 2.65], "Ti85": [1.03, 6.39, 8.19], "Ti87": [8.07, 10.24, 8.83], "Ti88": [0.42, 3.35, 6.32], "Ti90": [1.48, 9.1, 3.57], "Ti91": [5.87, 1.68, 7.55], "Ti94": [0.04, 8.57, 10.09], "Ti96": [5.96, 7.24, 9.16], "Ti97": [2.51, 2.25, 7.33], "Ti98": [4.01, 4.94, 0.95], "Ti101": [9.95, 3.22, 1.87], "Ti104": [2.28, 5.31, 5.03], "Ti107": [10.12, 2.08, 9.68], "Ga108": [9.93, -0.25, 1.46]}}, {"charge": "−3", "unpaired_electrons": 2, "carriers": "some trapped elsewhere in the film", "lowest_of_the_charges_tried_at_fermi_levels": "above 3.81 eV", "formation_energy_in_r2scan_ev": 12.33, "correction_included_in_hse06_ev": 0.27, "bonds_of_the_added_Ga": "O at 1.86, O at 1.90, O at 1.93, O at 2.00, O at 2.08 Å", "atoms_with_most_spin": [{"atom": "Ti92", "spin": 0.73, "from_the_added_atom_angstrom": 5.0, "bonds": "O at 1.96, O at 1.99, O at 2.00, O at 2.04, O at 2.06, O at 2.07 Å"}, {"atom": "Ti88", "spin": 0.49, "from_the_added_atom_angstrom": 6.2, "bonds": "O at 1.85, O at 1.96, O at 1.97, O at 2.02, O at 2.11, O at 2.17 Å"}, {"atom": "Ti97", "spin": 0.32, "from_the_added_atom_angstrom": 6.2, "bonds": "O at 1.88, O at 1.91, O at 1.95, O at 1.97, O at 1.98, O at 2.21 Å"}, {"atom": "Ti100", "spin": 0.12, "from_the_added_atom_angstrom": 5.1, "bonds": "O at 1.89, O at 1.92, O at 1.94, O at 1.96, O at 1.98, O at 1.98 Å"}], "other_minima": [{"uncorrected_energy_over_this_in_hse06_ev": 0.2, "unpaired_electrons": 0}, {"uncorrected_energy_over_this_in_hse06_ev": 0.27, "unpaired_electrons": 2}], "unpaired_electrons_tried_in_either_method": [0, 2], "starts": {"HSE06": 3, "r²SCAN": 48}, "largest_force_ev_per_angstrom": 0.022, "relaxed_positions_of_atoms_that_moved_over_0.15_angstrom": {"O6": [2.37, 3.8, 6.15], "O9": [0.7, 9.78, 0.26], "O11": [5.32, 6.2, 7.3], "O14": [10.63, 5.11, 2.03], "O17": [10.38, 3.9, 10.75], "O24": [3.8, 6.56, 5.06], "O27": [0.6, 2.47, 3.07], "O28": [9.92, 6.21, 9.5], "O32": [8.27, 3.57, 2.47], "O34": [9.66, 1.55, 0.95], "O35": [2.34, 6.32, 6.87], "O36": [9.36, 0.57, 9.34], "O37": [1.49, 7.17, 3.59], "O38": [3.71, 0.83, 0.79], "O39": [1.91, 5.57, 9.52], "O40": [3.51, 10.08, 10.14], "O41": [3.19, 4.82, 3.54], "O42": [10.06, 11.02, 6.53], "O48": [7.03, 8.44, 8.6], "O54": [5.36, 7.42, 3.08], "O55": [7.83, 7.64, 2.15], "O56": [1.32, 8.05, 8.93], "O62": [5.28, 10.67, 7.6], "O63": [3.23, 2.94, 8.9], "O65": [7.57, 0.96, 7.8], "O70": [10.42, 8.91, 2.63], "Ti73": [10.5, 6.94, 2.64], "Ti85": [1.04, 6.38, 8.18], "Ti87": [8.08, 10.23, 8.82], "Ti88": [0.42, 3.33, 6.3], "Ti90": [1.47, 9.13, 3.57], "Ti91": [5.86, 1.67, 7.54], "Ti94": [0.04, 8.57, 10.07], "Ti96": [5.98, 7.22, 9.17], "Ti97": [2.49, 2.21, 7.33], "Ti98": [4.01, 4.93, 0.94], "Ti101": [9.95, 3.22, 1.87], "Ti104": [2.3, 5.29, 5.04], "Ti107": [10.11, 2.08, 9.68], "Ga108": [9.92, -0.27, 1.44]}}]}